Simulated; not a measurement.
{"formula": "RbInTe2", "space_group": "I4/mcm", "property": "Seebeck coefficient against doping and temperature", "of": {"carriers": "holes"}, "method": {"name": "Boltzmann equation at a constant relaxation time, on HSE06's bands with spin–orbit coupling, as our own script fitted them to its levels and r²SCAN's", "program": "The DFT code and BoltzTraP2 26.3.1", "known_error": "In our only tests with gaps over 1 eV in r²SCAN, on three oxides and TiCoSb, whose gaps reach 2.2 eV, it fell short of all 14 measured coefficients, typically by a third."}, "notes": ["BoltzTraP2 interpolated the bands from 144 k-points that symmetry leaves distinct, and misses further points near the edges by about 1 meV.", "Each mass is that of one parabolic band with as many holes and the same conductivity or Seebeck coefficient.", "The values without an axis are for grains of all orientations side by side.", "While one sign of carrier conducts, the coefficient depends on how the relaxation time changes with energy, and not on its length. The second set of values has scattering in proportion to the density of states, which in doped crystals missed measurements by more, nearly always falling short, and sometimes had the wrong sign.", "Doping only moves the Fermi level in the static crystal's bands, which is crude at 10²¹ per cm³. Phonon drag and polarons are left out, and whether the crystal can be so doped or so heated isn't calculated.", "The remaining notes are on the crystal's structure and ground state.", "The gap in r²SCAN+rVV10 is typically 20 to 30% too narrow, by our tests.", "With spin–orbit coupling a gap in r²SCAN+rVV10 is usually too narrow, so it needn't be nearer the real one than the gap without."], "caution": "Some of these results are doubtful; see the notes after them.", "values": {"net_doping_per_cm3": [1e+18, 1e+19, 1e+20, 1e+21], "seebeck_coefficient_microvolt_per_K": {"300 K": [489, 300, 153, 51], "600 K": [626, 430, 245, 90], "900 K": [687, 489, 295, 116]}, "seebeck_coefficient_with_scattering_by_density_of_states_microvolt_per_K": {"300 K": [386, 198, 76, 30], "600 K": [524, 329, 161, 58], "900 K": [602, 406, 221, 77]}, "seebeck_coefficient_by_axis_microvolt_per_K": {"a": {"300 K": [476, 287, 144, 49], "600 K": [615, 418, 236, 86], "900 K": [678, 480, 287, 111]}, "c": {"300 K": [524, 332, 172, 53], "600 K": [650, 452, 262, 95], "900 K": [703, 504, 308, 123]}}, "conductivity_over_relaxation_time_1e18_per_ohm_m_s": {"300 K": [0.03, 0.29, 2.5, 25], "600 K": [0.026, 0.26, 2.5, 24], "900 K": [0.024, 0.24, 2.4, 22]}, "conductivity_over_relaxation_time_by_axis_1e18_per_ohm_m_s": {"a": {"300 K": [0.033, 0.31, 2.6, 22], "600 K": [0.026, 0.25, 2.4, 21], "900 K": [0.023, 0.23, 2.2, 20]}, "c": {"300 K": [0.024, 0.24, 2.5, 30], "600 K": [0.026, 0.26, 2.7, 29], "900 K": [0.027, 0.27, 2.7, 27]}}, "undoped_seebeck_coefficient_microvolt_per_K": {"900 K": -511}, "undoped_seebeck_coefficient_with_scattering_by_density_of_states_microvolt_per_K": {"900 K": -831}, "undoped_seebeck_coefficient_by_axis_microvolt_per_K": {"a": {"900 K": -449}, "c": {"900 K": -594}}, "undoped_conductivity_over_relaxation_time_1e18_per_ohm_m_s": {"900 K": 0.00029}, "undoped_conductivity_over_relaxation_time_by_axis_1e18_per_ohm_m_s": {"a": {"900 K": 0.00025}, "c": {"900 K": 0.00037}}, "undoped_carriers_of_each_sign_per_cm3": {"900 K": 2900000000000000.0}, "fermi_level_below_the_valence_band_top_eV": {"300 K": [-0.08, -0.01, 0.07, 0.25], "600 K": [-0.23, -0.11, 0.03, 0.24], "900 K": [-0.4, -0.22, -0.03, 0.22]}, "conductivity_mass_in_electron_masses": {"300 K": [0.95, 0.98, 1.1, 1.1], "600 K": [1.1, 1.1, 1.1, 1.2], "900 K": [1.2, 1.2, 1.2, 1.3]}, "seebeck_mass_in_electron_masses": {"300 K": [0.97, 1.0, 1.4, 1.7], "600 K": [1.4, 1.4, 1.5, 1.6], "900 K": [1.5, 1.5, 1.5, 1.4]}, "highest_power_factor_over_relaxation_time_1e10_W_per_m_K2_s": {"300 K": 7.7, "600 K": 22, "900 K": 33}, "doping_at_that_power_factor_per_cm3": {"300 K": 4e+20, "600 K": 5e+20, "900 K": 6e+20}, "seebeck_coefficient_at_that_power_factor_microvolt_per_K": {"300 K": 88, "600 K": 133, "900 K": 159}, "with_a_coefficient_of_at_least_100_microvolt_per_K": {"highest_power_factor_over_relaxation_time_1e10_W_per_m_K2_s": {"300 K": 7.6}, "doping_at_that_power_factor_per_cm3": {"300 K": 3e+20}, "seebeck_coefficient_at_that_power_factor_microvolt_per_K": {"300 K": 100}}, "gap_of_these_bands_eV": 1.58}, "structure": {"cell": {"a": 8.817, "c": 7.39}, "sites": [["Rb", "4a", 0, 0, 0.25], ["In", "4b", 0, 0.5, 0.25], ["Te", "8h", 0.1717, 0.6717, 0]], "relaxed_in": "r²SCAN+rVV10", "starting_structure": "a calculated one from the Materials Project"}, "ground_state": {"method": "r²SCAN+rVV10", "program": "dft", "energy_above_hull_meV_per_atom": 0, "magnetic_order": "none"}, "notes_on_the_results": {"notes": ["The bands are r²SCAN's, corrected by a fit to HSE06's own levels at 36 k-points. Near the edges the fit misses a point that is left out of it by about 3 meV, on average.", "The bands have a gap of 1.58 eV, against a gap of 1.21 eV in r²SCAN with spin–orbit coupling.", "Within 0.3 eV of their top, the valence bands have maxima at Γ (one valley) and at Γ (one valley, 0.13 eV lower).", "The undoped values hang on the gap, and the coefficient above all on the assumption that electrons and holes have the same relaxation time. At 900 K they hold only for a perfect crystal, since a real one's defects can outnumber so few carriers. At 900 K the coefficient can be tens of μV/K off, since the sums count no state over 18 kT from the Fermi level. At 300 and 600 K the gap is too wide for the sums to give them.", "The highest power factor is sought among the dopings of 10¹⁷ to 10²¹ per cm³ that give the coefficient the carriers' own sign, and leave the Fermi level within 0.5 eV of the gap. At 300 K its coefficient is under 100 μV/K in size, so the carriers' own conduction of heat would leave a poor thermoelectric."]}, "run_times": {"this_property": ["r²SCAN single point, 2 runs (8 atoms): 7 s (32 k-points) and 7 s (5×5×5 k-mesh) on 4 vCPUs (Intel Xeon 6975P-C).", "r²SCAN single point with band energies, 2 runs (8 atoms, 32 k-points): 8 s (bands at 38 k-points) and 8 s (bands at 12 k-points) on 4 vCPUs.", "r²SCAN+SOC single point with band energies, 3 runs (8 atoms, 32 k-points): from 9 s (bands at 18 k-points) to 30 s (bands at 106 k-points) on 16 vCPUs (AMD EPYC), summing to 55 s.", "r²SCAN+SOC single point with band energies, 3 runs (8 atoms, 32 k-points): from 18 s (bands at 8 k-points) to 21 s (bands at 11 k-points) on 4 vCPUs (AMD EPYC), summing to 59 s.", "Gaussian-process model of a hybrid's correction to the bands, 3 runs: 1 to 2 s each on 4 vCPUs (AMD EPYC), summing to 4 s.", "HSE06+SOC single point with band energies, 2 runs (8 atoms, 3×3×3 k-mesh, light settings): 78 s (bands at 12 k-points) and 96 s (bands at 18 k-points) on 16 vCPUs (AMD EPYC).", "BoltzTraP2, band interpolation and Boltzmann transport (8 atoms, 7 bands, 144 irreducible k-points): 3 s on 4 vCPUs (AMD EPYC).", "BoltzTraP2, band interpolation and search for valleys (8 atoms, 7 bands, 144 irreducible k-points): 2 s on 4 vCPUs (AMD EPYC).", "Together these used 68 vCPU-minutes."]}}